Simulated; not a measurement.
{"formula": "In2S3", "space_group": "R-3c", "property": "surface energy and band edges", "of": {"face": "(0 1 -1 2)", "termination": "S, with In at 0.44 Å beneath it as cut"}, "method": {"name": "r²SCAN on a slab, with HSE06 for the band edges that are marked so", "program": "dft", "known_error": "In our tests on ten faces, ionisation energies were on average 0.4 eV off in HSE06 and 0.8 in r²SCAN, and up to 1.1 and 1.7 too low (MgO), and seven faces' affinities 0.3 and 0.4 eV off on average, and up to 0.9 and 1.2; the surface energy is untested."}, "notes": ["The cut breaks 8.6 In–S (2.57 Å) bonds per nm², for the two new faces together.", "The slab is bare and stoichiometric. A learned potential (PET-OMat) chose its cut and starting positions, from which r²SCAN relaxed it, with its middle held. A reconstruction may have been missed.", "The remaining notes are on the crystal's structure and ground state.", "The measured crystal that matches it was made under high pressure, and may be only metastable at normal pressure.", "A real form can lie above another if it is made at high pressure or temperature. DFT can also misrank two forms, as r²SCAN puts rutile above anatase, and hcp Co above bcc."], "values": {"surface_energy_J_per_m2": 0.47, "ionisation_energy_eV": 6.42, "electron_affinity_eV": 5.41, "ionisation_energy_hse06_eV": 6.75, "electron_affinity_hse06_eV": 5.35, "gap_at_face_eV": 1.01, "tensile_surface_stress_averaged_over_directions_N_per_m": 0.5, "outer_atoms_move_out_from_slab_middle_A": {"S": 0.09}}, "structure": {"cell": {"a": 6.601, "c": 17.728}, "sites": [["In", "12c", 0, 0, 0.1455], ["S", "18e", 0.2995, 0, 0.25]], "relaxed_in": "r²SCAN", "starting_structure": "a measured one from the Crystallography Open Database", "slab": {"atoms": 50, "thickness_A": 24.0, "surface_cell": {"a": 6.6, "b": 7.03, "gamma": 90.0}}}, "ground_state": {"method": "r²SCAN", "program": "dft", "energy_above_hull_meV_per_atom": 21, "magnetic_order": "none"}, "notes_on_the_results": {"notes": ["The remaining notes are on the crystal's structure and ground state.", "The crystal lies 21 meV per atom above another structure of this formula, a measured one (COD 4000813) in space group I4_1/amd.", "At its size, the gap in r²SCAN is typically 20 to 40% too narrow, by our tests, and can be under half the real one."]}, "run_times": {"this_property": ["The learned potential PET-OMat, first guess at the structure, which DFT may not use (10 atoms): 8 s on 4 vCPUs (Intel Xeon).", "The learned potential PET-OMat, screening and relaxations of candidate slabs, 3 runs (at most 128 atoms): from 57 s (1 face) to 6.8 min (13 faces) on 16 vCPUs (AMD EPYC), summing to 8.8 min.", "r²SCAN relaxation in a fixed cell, 6 runs (9 k-points, cell with vacuum): from 40 s (40 atoms, 4 steps) to 2.3 min (40 atoms, 7 steps) on 16 vCPUs (AMD EPYC), summing to 7.0 min.", "r²SCAN single point, 8 runs: from 7 s (10 atoms, 80 k-points) to 42 s (30 atoms, 12 k-points, cell with vacuum) on 4 vCPUs (AMD EPYC), summing to 2.5 min.", "r²SCAN single point, 5 runs (cell with vacuum): from 12 s (30 atoms, 9 k-points) to 38 s (40 atoms, 20 k-points) on 16 vCPUs (AMD EPYC), summing to 1.9 min.", "r²SCAN single point with band energies, 3 runs (cell with vacuum): from 28 s (40 atoms, 16 k-points, bands at 8 k-points) to 70 s (50 atoms, 12 k-points, bands at 16 k-points) on 16 vCPUs (AMD EPYC), summing to 2.6 min.", "r²SCAN single point with band energies, 2 runs (10 atoms, bands at 1 k-point): 6 s (50 k-points) and 7 s (4×4×4 k-mesh) on 4 vCPUs (AMD EPYC).", "HSE06 single point with band energies (10 atoms, 4×4×4 k-mesh, bands at 2 k-points): 41 s on 16 vCPUs (AMD EPYC).", "HSE06 single point, 3 runs (30 atoms, cell with vacuum): from 1.8 min (4 k-points) to 10 min (9 k-points) on 16 vCPUs (AMD EPYC), summing to 16 min.", "Together these used 10 vCPU-hours.", "These runs were for 3 cuts of its faces together."]}}